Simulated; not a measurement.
{"formula": "LaNiIrGa2", "space_group": "I-4m2", "property": "optical response and colour of a metal", "method": {"name": "r²SCAN", "program": "dft", "known_error": "In our tests on 21 metals, its reflectance near 633 nm missed the measured one by 4 percentage points in the median, but by 19 to 28 in copper, TiN and AuAl₂, and in an earlier test by 38 in VN."}, "notes": ["The spectrum is that of independent particles, without local fields or spin–orbit coupling. The free electrons' damping isn't calculated, but taken as 0.1 eV. The transitions between bands are smeared by 0.1 eV, and their lifetimes, which would smooth peaks and dips, are left out.", "A reflectance is a flat surface's at normal incidence, and the colour is that of its mirror reflection in daylight. They and ε are means over polarisations. The film is free-standing and has that mean ε, and the sunlight is AM1.5G. The sphere is far smaller than the wavelength, and a value for a range is a mean over photon energy.", "r²SCAN misplaces the f levels of La, so the transitions from or to them are unreliable.", "The lowest plasmon is taken as the first energy at which ε₁ rises through zero with an ε₂ under 2, or under 5 if that zero is sharp. The strongest peak of energy loss can lie far higher. Over 8 eV ε₁ often grazes zero, so the plasmon can be many eV wide, and another zero could have counted. Its energy hasn't been tested against measurement."], "caution": "The crystal's structure or ground state is in some doubt; see the notes after the results.", "structure": {"cell": {"a": 4.163, "c": 10.528}, "sites": [["La", "2a", 0, 0, 0], ["Ni", "2c", 0, 0.5, 0.25], ["Ir", "2d", 0, 0.5, 0.75], ["Ga", "4e", 0, 0, 0.3711]], "relaxed_in": "r²SCAN", "starting_structure": "a calculated one from the Alexandria database"}, "values": {"unscreened_plasma_energy_of_free_electrons_eV": 4.26, "least_unscreened_plasma_energy_over_polarisations_eV": 3.46, "polarisation_of_plasmon_and_onset": "along c", "lowest_plasmon_eV": 13.7, "interband_onset_eV": null, "reflectance_percent": {"450 nm": 48, "550 nm": 49, "633 nm": 56, "650 nm": 57}, "permittivity_at_633_nm": {"ε1": -4.4, "ε2": 16}, "interband_ε2": {"0.5 eV": 53, "0.75 eV": 52, "1 eV": 32, "1.25 eV": 23, "1.5 eV": 21, "2 eV": 15, "3 eV": 9.9, "5 eV": 7.1}, "plasmonic_quality_−ε1/ε2_at_633_nm": 0.28, "colour_CIELAB": {"L*": 76, "a*": 3, "b*": 3, "C*": 4}, "sunlight_absorbed_by_an_opaque_piece_percent": 41, "daylight_through_a_10_nm_film_percent": 30, "width_of_hyperbolic_range_eV": 0.0, "absorption_of_a_small_sphere_in_water_um2_per_um3": {"400 to 700 nm": 20, "700 to 1350 nm": 6.1}, "mean_interband_ε2_from_800_to_2500_nm": 36}, "ground_state": {"method": "r²SCAN", "program": "dft", "energy_above_hull_meV_per_atom": 34, "magnetic_order": "none"}, "notes_on_the_results": {"notes": ["The free electrons' plasma energy is 4.26 eV (3.5 across c and 5.5 along c). The plasmon is given for light polarised along c, where the crystal conducts best. That polarisation's ε₁ first rises through zero at 2.22 eV, but with an ε₂ of 7.4 that is too damped to count as a plasmon. The lowest zero that is sharp, or has little loss, is the plasmon at 13.70 eV.", "Up to 8 eV, the mean ε₂ of the transitions between bands has a local peak of 9.6 at 3.8 eV. For light polarised along c, the ε₂ of the transitions between bands is already over 1 at 0.3 eV, the lowest energy that is looked at, so no onset is given. A clear window, in which it stays under 1 just above the plasmon, is looked for only where the plasmon lies under 5 eV.", "At 633 nm, depending on the polarisation, it reflects 58% across c and 50% along c, a contrast of 8 points.", "Between 0.5 and 5 eV, a small sphere of it in water absorbs with its most prominent peak at 3.40 eV, where its cross-section for each volume is 41 μm² per μm³ and ε is −1.8 + 7.0i for the polarisation that absorbs most. By 5 eV that cross-section has risen further, to 56. The sphere's plasmon needs ε₁ near −3.5 and a small ε₂.", "From 2.23 eV to 3.57 eV, ε₁ is negative for one polarisation and positive for another, and that is the widest of several such stretches. But to count as hyperbolic it has to be larger in size than ε₂ in both, and no such range is 0.05 eV wide. Within that stretch it comes nearest at 3.28 eV, where ε is −3.0 + 7.8i across c and 3.2 + 8.4i along c.", "The remaining notes are on the crystal's structure and ground state.", "Another structure of this formula, one built by analogy with a form of LaNiRhGa₂, in space group P4/nmm, lies 33 meV per atom below the crystal."]}, "run_times": {"this_property": ["r²SCAN single point with independent-particle optics (5 atoms, 800 k-points, 400-point k-mesh for the optics, 88 bands, k·p interpolation between the k-points): 82 s on 4 vCPUs (Intel Xeon)."]}}